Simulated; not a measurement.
{"formula": "ZnS", "space_group": "F-43m", "property": "relaxed structure and ground state", "method": {"name": "PBE", "program": "VASP 6.6.1", "in_general": "The crystal is relaxed with density functional theory in VASP, a plane-wave PAW code, using PBE, a GGA functional, with spin. DFT starts from a learned potential's guess (PET-MAD or PET-OMat) where that lies near the starting structure, and from the starting structure too where the guess goes far. A few collinear magnetic orders are tried wherever a moment survives, and the relaxation keeps the starting symmetry unless such an order lowers it. All this is at 0 K, for perfectly ordered crystals, without zero-point energy, spin–orbit coupling, a Hubbard U or long-range dispersion forces. VASP gives the energies, forces and stresses, and our own optimiser moves the atoms and the cell, with the stress corrected for the finite cutoff."}, "values": {"volume_Å3_per_atom": 20.19, "density_g_per_cm3": 4.01, "formation_energy_eV_per_atom": -0.817, "band_gap_eV": 2.01, "least_direct_gap_eV": 2.01, "magnetic_order": "none"}, "structure": {"cell": {"a": 5.446}, "sites": [["Zn", "4a", 0, 0, 0], ["S", "4c", 0.25, 0.25, 0.25]], "relaxed_in": "PBE", "starting_structure": "a measured one from the Crystallography Open Database", "before_relaxation": {"space_group": "F-43m", "cell": {"a": 5.409}, "sites": [["Zn", "4a", 0, 0, 0], ["S", "4c", 0.25, 0.25, 0.25]]}}, "measured": ["Measured at an unlisted temperature: a = 5.409 Å (Skinner, American Mineralogist 46, 1399, 1961; COD 9000107). The relaxed volume is 2.1% larger."], "notes_on_the_results": {"notes": ["Relaxed ZnS: space group F-43m, 2 atoms in the primitive cell, 20.19 Å³ per atom, 4.01 g/cm³", "Neighbours: Zn has 4 S at 2.36 Å [ZnS₄ tetrahedron]. S has 4 Zn at 2.36 Å. The shortest Zn–Zn distance is 3.85 Å.", "Formation energy: −0.817 eV per atom, from hcp Zn (space group P6_3/mmc) and orthorhombic S₈ (space group Fddd).", "Magnetism: no moments survive from a start with parallel spins.", "Band gap (PBE): 2.01 eV, direct, at Γ."]}, "run_times": {"this_calculation": ["VASP, PBE single point, 2 runs (2 atoms): 6 s (5×5×5 k-mesh, spin-polarised, light settings) and 6 s (8×8×8 k-mesh) on 16 vCPUs (AMD EPYC).", "The learned potential PET-OMat, finite-difference Hessian to precondition DFT's relaxation (2 atoms): 7 s on 4 vCPUs (Intel Xeon).", "VASP, PBE relaxation (2 atoms, 5×5×5 k-mesh, 2 steps): 8 s on 16 vCPUs (AMD EPYC).", "VASP, PBE single point with band energies (2 atoms, 6×6×6 k-mesh, bands at 70 k-points): 10 s on 16 vCPUs (AMD EPYC).", "Together these used 8.5 vCPU-minutes."]}}